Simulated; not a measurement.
{"formula": "CoFe2O4", "space_group": "Imma", "property": "the elastic constants, and the bulk, shear and Young's moduli", "method": {"name": "small strains, starting from the crystal as relaxed in RPBE", "program": "our DFT code", "run_in": "RPBE", "as_run": ["Our DFT code strained the relaxed crystal, in RPBE."], "by_quantity": ["elastic constant C₁₁, elastic constant C₁₂, elastic constant C₁₃, elastic constant C₃₃, elastic constant C₄₄, elastic constant C₆₆: RPBE; in the model cell's axes, which needn't be the real crystal's"], "in_general": "The cell is strained slightly along each independent direction, its atoms are relaxed, and the elastic constants are read from the stresses, in the ground state's own method and magnetic order. The moduli are Hill's means for a dense polycrystal at 0 K. They say how a perfect crystal gives at first, and nothing of when it yields or breaks. Our DFT code, VASP or ABINIT gives the forces and stresses, and our own scripts fit the constants to them. Outside our DFT code they also relax the atoms, and they correct VASP's stress for its cutoff.", "caveats": ["The ground state's runs didn't search the filling of the open d or f shell, so a state of lower energy, perhaps with a gap, may have been missed.", "The real crystal is a cubic spinel that is mostly inverse, with Co and Fe mixed on the octahedral sites. This is an ordered model of the wholly inverse one, in Imma, whose a and b axes lie at 45° to the cube's."]}, "notes": ["Our DFT code strained the relaxed crystal, in RPBE."], "values": {"bulk_modulus_in_GPa": 158, "shear_modulus_in_GPa": 55, "Young's_modulus_in_GPa": 148}, "structure": {"cell": {"a": 6.002, "b": 5.902, "c": 8.494}, "sites": [["Co", "4a", 0, 0, 0], ["Fe", "4c", 0.25, 0.25, 0.25], ["Fe", "4e", 0, 0.25, 0.6215], ["O", "8h", 0, 0.011, 0.2486], ["O", "8i", 0.2414, 0.25, 0.0064]], "relaxed_in": "RPBE", "starting_structure": "a guess, made by putting its elements into the structure of NiFe2O4 from the Materials Project"}, "notes_on_the_results": {"notes": ["Elastic constants in GPa (atoms relaxed under strains of about 2%, x along a and y in the plane of a and b): C₁₁ = 258, C₁₂ = 104, C₁₃ = 126, C₂₂ = 244, C₂₃ = 127, C₃₃ = 210, C₄₄ = 58.2, C₅₅ = 64.1, C₆₆ = 41.5.", "A polycrystal, by Hill's mean: bulk modulus 158 GPa, shear modulus 55.2 GPa, Young's modulus 148 GPa, Poisson's ratio 0.34."]}, "run_times": {"this_calculation": ["Our DFT code, RPBE relaxation in a fixed cell for the elastic constants, 7 runs (14 atoms, 12×12×12 k-mesh, spin-polarised): from 1.7 min (3 steps) to 12 min (5 steps) on 16 vCPUs, summing to 50 min."]}}